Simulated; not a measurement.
{"formula": "TiO2", "space_group": "Pbcn", "property": "elastic stiffness", "method": {"name": "r²SCAN, from the stresses under strains of about 1% with the atoms relaxed, at 0 K", "program": "dft", "known_error": "In our tests of r²SCAN on semiconductors and insulators without moments, the bulk modulus was typically 6% from the measured one (167 crystals), and the shear modulus 4%, mostly too high (57)."}, "notes": ["The constants are the independent ones, in Voigt's notation, with x along a and y in the plane of a and b.", "The first three moduli are a polycrystal's, as Hill's means of Reuss's and Voigt's bounds, and they give the sound speeds and the Debye temperature. The hydrostatic bulk modulus is a single crystal's, in the limit of zero pressure. The minimum conductivity is Cahill's estimate of what vibrations alone would carry in the same solid fully disordered, at high temperature, and isn't the crystal's.", "An elastically stable crystal can still have unstable vibrations.", "The remaining notes are on the crystal's structure and ground state.", "A real form can lie above another if it is made at high pressure or temperature. DFT can also misrank two forms, as r²SCAN puts rutile above anatase, and hcp Co above bcc.", "In a wide-gap oxide of Ti, V, Nb, Ta, Mo or W, the gap in r²SCAN is typically 0 to 15% below the measured edge of absorption, by our tests."], "structure": {"cell": {"a": 4.545, "b": 5.514, "c": 4.894}, "sites": [["Ti", "4c", 0, 0.1757, 0.25], ["O", "8d", 0.2289, 0.1182, 0.5809]], "relaxed_in": "r²SCAN", "starting_structure": "a measured one from the Crystallography Open Database"}, "values": {"bulk_modulus_GPa": 229, "shear_modulus_GPa": 93.7, "young_modulus_GPa": 247, "poisson_ratio": 0.32, "elastically_stable": true, "elastic_constants_GPa": {"C11": 344, "C12": 174, "C13": 183, "C22": 321, "C23": 147, "C33": 393, "C44": 92.3, "C55": 131, "C66": 71.9}, "density_g_per_cm3": 4.33, "hydrostatic_bulk_modulus_GPa": 228, "bulk_modulus_bounds_GPa": [228, 230], "shear_modulus_bounds_GPa": [91.3, 96.0], "universal_anisotropy_index": 0.26, "bulk_over_shear_modulus": 2.44, "young_moduli_along_x_y_z_GPa": [216, 223, 282], "linear_compressibilities_along_x_y_z_per_TPa": [1.31, 1.83, 1.25], "longitudinal_sound_speed_km_per_s": 9.04, "transverse_sound_speed_km_per_s": 4.65, "mean_sound_speed_km_per_s": 5.21, "debye_temperature_K": 715, "minimum_lattice_thermal_conductivity_W_per_m_K": 2.2}, "measured": ["The measured bulk modulus is 206 GPa, by quasi-hydrostatic compression (Hamane et al., 2009).", "Crystals usually soften as they warm, so a modulus that is measured at room temperature tends to lie below the true one at 0 K.", "Measured on TiO2 (rutile, P42/mnm): Debye temperature 760 K.", "Measured on TiO2 (rutile, P42/mnm): Debye temperature 726 K.", "Measured on TiO2 (rutile, P42/mnm): Debye temperature 778 K (295 K, calorimetric, specific heat).", "Measured on TiO2 (rutile, P42/mnm): Poisson's ratio 0.28.", "Measured on TiO2 (tetragonal): Poisson's ratio 0.268 (293 K, polycrystal average from single-crystal data).", "Measured on TiO2 (P42/mnm): Poisson's ratio 0.28 (296 K, purity 99.6%, sample density 4.01 g/cm3).", "Measured on TiO2 (tetragonal): Young's modulus 287 GPa (293 K, polycrystal average from single-crystal data).", "Measured on TiO2 (P42/mnm): Young's modulus 285.1 GPa (Hill average of measured elastic constants).", "Measured: bulk modulus 258 GPa (powder).", "Measured: density 4350 kg/m³ (α-PbO2 type, theoretical density from unit cell).", "Measured: density 4.33 g/cm³ (columbite TiO2-II).", "Measured on TiO2 (rutile, P42/mnm): longitudinal speed of sound 9.26 km/s (polycrystal, Hill average from single-crystal data).", "Measured on TiO2 (rutile, P42/mnm): longitudinal speed of sound 9.2 km/s (polycrystal).", "Measured on TiO2 (rutile, P42/mnm): longitudinal speed of sound 9.15 km/s (polycrystal).", "Measured on TiO2 (phase not stated): shear modulus 113 GPa (polycrystal, 298 K).", "Measured on TiO2 (P42/mnm): shear modulus 111.5 GPa (polycrystal, 298 K, density 4250 kg/m3, read from graph).", "Measured on TiO2 (rutile, P42/mnm): shear modulus 112.4 GPa (298 K, isotropic average).", "Measured on TiO2 (rutile, P42/mnm): transverse speed of sound 5400 m/s (average value).", "Measured on TiO2 (rutile, P42/mnm): transverse speed of sound 5.14 km/s (polycrystal, Hill average from single-crystal data).", "Measured on TiO2 (rutile, P42/mnm): transverse speed of sound 5.14 km/s (polycrystal)."], "ground_state": {"method": "r²SCAN", "program": "dft", "energy_above_hull_meV_per_atom": 8, "magnetic_order": "none"}, "notes_on_the_results": {"notes": ["The remaining notes are on the crystal's structure and ground state.", "The crystal lies 8 meV per atom above another structure of this formula, a measured one (COD 7206075) in space group I4_1/amd."]}, "run_times": {"this_property": ["r²SCAN relaxation in a fixed cell for the elastic constants, 6 runs (12 atoms, 150 k-points): from 15 s to 17 s (both of those: 6 steps) on 16 vCPUs (AMD EPYC), summing to 97 s.", "r²SCAN relaxation in a fixed cell for the elastic constants (12 atoms, 150 k-points, 1 step): 8 s on 4 vCPUs (AMD EPYC).", "Together these used 26 vCPU-minutes."]}}